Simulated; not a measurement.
{"formula": "Y6PdAl", "space_group": "I4/mmm", "property": "relaxed structure and formation energy", "method": {"name": "r²SCAN", "program": "dft", "known_error": "On alloys and other crystals with few anions or none in our tests, it missed measured formation enthalpies by 0.05 eV per atom and volumes by 1.5% on average. Its competing phases and elements may have used any of our builds. Put on one zero, their energies agreed within 0.13 meV per atom in nine of ten, but about one magnetic run in fifty ended in another state."}, "notes": ["A learned potential took the relaxation's first steps, and DFT finished it. No distortion of lower symmetry was looked for, except any that an order of spins or orbitals brings, so the crystal may be unstable against one.", "The hull is built from a list of measured and predicted phases of these elements, in the same method. Most of those were relaxed by a learned potential and then loosely by DFT, which in a few left the potential's cell as it was.", "In our tests the cohesive energies of 22 transition metals missed by 0.4 eV per atom on average, and a compound carries its elements' errors in proportion.", "The states at the Fermi level are averaged over about 0.1 eV.", "A label such as Y1 counts that element's sites, in the structure's order.", "The formation energy is relative to hcp Y (ferromagnetic in r²SCAN, unlike the real metal; the moments lower that metal by about 40 meV per Y atom), fcc Pd (ferromagnetic in r²SCAN, unlike the real metal; the moments lower that metal by about 10 meV per Pd atom) and fcc Al.", "Our list of phases has no other structure of this formula, so none was compared.", "r²SCAN can give a metal moments that are too large, or that the real one lacks, and can choose the wrong order."], "caution": "Some of these results are doubtful; see the notes after them.", "structure": {"cell": {"a": 5.045, "c": 17.828}, "sites": [["Y", "4e", 0, 0, 0.2561], ["Y", "8g", 0, 0.5, 0.1001], ["Pd", "2a", 0, 0, 0], ["Al", "2b", 0, 0, 0.5]], "relaxed_in": "r²SCAN", "before_relaxation": {"source": "a calculated one from the Alexandria database", "space_group": "I4/mmm", "cell": {"a": 4.985, "c": 17.987}, "sites": [["Y", "4e", 0, 0, 0.2533], ["Y", "8g", 0, 0.5, 0.1025], ["Pd", "2a", 0, 0, 0], ["Al", "2b", 0, 0, 0.5]]}}, "values": {"formation_energy_eV_per_atom": -0.273, "energy_above_hull_meV_per_atom": 98, "cohesive_energy_eV_per_atom": 4.32, "band_gap_eV": 0.0, "states_at_fermi_level_per_eV_per_atom": 0.73, "unenhanced_sommerfeld_coefficient_mJ_per_K2_per_mol_of_atoms": 1.72, "density_g_per_cm3": 4.88, "volume_Å3_per_atom": 28.36, "magnetic_order": "antiferromagnetic", "kind_of_order_is_decided_in_this_method": true, "net_moment_μB_per_formula_unit": 0.0, "dimensions_of_bonding": 3, "is_polar": false, "nearest_neighbours_Å": {"Y–Al": 3.09, "Y–Pd": 3.09, "Y–Y": 3.57}, "neighbours": {"Y1": "12 Y (4 at 3.57, 4 at 3.60 and 4 at 3.75 Å) [cuboctahedron]", "Y2": "2 Pd at 3.09 Å, 2 Al at 3.09 Å and 9 Y (5 at 3.57, 2 at 3.60 and 2 at 3.75 Å)", "Pd": "8 Y at 3.09 Å [cube]", "Al": "8 Y at 3.09 Å [cube]"}, "shortest_distances_of_other_pairs_Å": {"Pd–Al": 3.57}, "lowest_mixture_of_other_formulas": [{"formula": "Y4PdAl", "space_group": "F-43m", "share_of_atoms": 0.75, "formation_energy_eV_per_atom": -0.494, "structure_is_by_analogy": true}, {"formula": "Y", "share_of_atoms": 0.25}], "energy_above_that_mixture_meV_per_atom": 98}, "notes_on_the_results": {"notes": ["In its magnetic order, a distortion strains the crystal by up to 0.6%, which is averaged out in the structure that is given."]}, "run_times": {"relaxation_and_ground_state": ["The learned potential PET-MAD, first guess at the structure, which DFT may not use (8 atoms): 11 s on 4 vCPUs (AMD EPYC).", "r²SCAN single point, 7 runs (8 atoms): from 6 s (243 k-points, light settings) to 78 s (392 k-points, spin-polarised) on 4 vCPUs, summing to 3.0 min.", "r²SCAN single point, 8 runs (16 atoms, spin-polarised): from 13 s (128 k-points, light settings) to 84 s (200 k-points) on 16 vCPUs, summing to 5.6 min.", "r²SCAN relaxation, 2 runs (spin-polarised, 5 steps): 15 s (8 atoms, 243 k-points) and 56 s (16 atoms, 120 k-points) on 16 vCPUs (AMD EPYC).", "r²SCAN single point with band energies (16 atoms, 200 k-points, bands at 104 k-points, spin-polarised): 56 s on 16 vCPUs (AMD EPYC).", "Together these used 2.3 vCPU-hours."]}}